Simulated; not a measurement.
{"property": "adsorption energy", "adsorbate": "SiH2(NHtBu)2", "adsorbate_name": "bis(tert-butylamino)silane", "adsorbate_formula": "C8H22N2Si", "surface": "bare Pd(111)", "series": ["Adsorption of the disubstituted silanes, SiH2X2, on bare Pd(111), changing the group X", "Adsorption of SiH2(NHtBu)2 on the close-packed faces of bare metals, changing the metal"], "definition": "The energy of the slab with one adsorbate, less those of the relaxed clean slab and the free adsorbate, so that a negative one means binding. It has no zero-point, thermal or spin–orbit term.", "method": "Plane-wave PAW DFT, with a dipole correction and Gaussian smearing of 0.2 eV, extrapolated to none. r²SCAN+rVV10 relaxed the slabs at a cutoff of 570 eV with a shifted 2×2 mesh, and their energies are single points with a shifted 3×3 mesh. rev-vdW-DF2 and vdW-DF2 each relaxed the lowest structure and its references again, with no search of its own (so a looser form may be lower in it) and with the slab scaled to its own lattice, at 510 eV (570 for vdW-DF2). The free adsorbate is in a box, at Γ with 0.01 eV of smearing, relaxed from a conformer that the learned potential OrbMol chose. The DFT code's cutoffs are the middle of a smooth edge, and its single points have its search for lower electronic states. The slab's runs have no spin, though r²SCAN+rVV10 would lower the clean one's free energy at this smearing by 0.71 eV by making it magnetic, which is probably an artefact.", "slab": "The slab was cut from the bulk crystal, with 4 atomic layers. The lowest 2 are held at the bulk's places. Its pattern was then repeated in a wider cell. Its cell has 100 Pd, and one adsorbate on one side, which is 0.61 per nm².", "search": "The learned potential PET-MAD with D3 and another learned potential proposed poses from 240 starts and 48 further moves. DFT took a few steps in 18 trials, and went on to relax 15. The search was for the whole molecule, and didn't look for its reactions, whose products may lie much lower. Starts were put in contact, so a barrier may lie between the gas and a structure here.", "known_errors": "Against 16 measured energies of NH₃ and small organic molecules on Cu, Ag, Au and Pt, r²SCAN+rVV10 failed our check. It missed them by 0.22 eV on average (31% of their mean), always binding too strongly, and changes between like cases by 0.22 eV (42%). The other methods' errors in the energies were 11% in rev-vdW-DF2, 34% in vdW-DF2 and 55% in RPBE (4 cases). None of those adsorbates had Si. Against the RPA on its own structures, on Cu, Ru, Mo and TiN, r²SCAN+rVV10 bound molecules more strongly by 0.42 eV on average (44%, in 38 cases), and atoms and radicals by 0.45 eV (12%, in 17). rev-vdW-DF2 did so by 21% and 13%. In 70 random cases, two searches that were at least as thorough as this one differed by over 0.05 eV in five (by up to 1.2 eV, or about 50%), and in a sixth only one of them found a minimum with the molecule whole. So a lower structure is missed in a few per cent or more. In 25 cases, 1.3 to 2 times the area moved the energy by 0.02 eV on average (1%), and 0.19 at most. On ten metallic faces two more held layers moved CO's and O's energies by 0.06 eV on average (2%), and by 0.13 at most.", "adsorption_energy_eV": {"r²SCAN+rVV10": -1.25, "rev-vdW-DF2": -0.9, "vdW-DF2": -0.73}, "agreement": "The 3 functionals agree on the sign. They span 0.52 eV, or 42% of r²SCAN+rVV10's value.", "lower_product_from_another_start": {"about": "So in r²SCAN+rVV10 the whole adsorbate is at best metastable. The barrier to this wasn't calculated and may be high, and other products may lie lower.", "binding": "It is split into C8H20N2Si (bonded to the surface's Pd) and 2 × H (bonded to the surface's Pd). Within the adsorbate 2 Si–H bonds opened.", "energy_from_the_same_zero_eV": {"r²SCAN+rVV10": -4.48, "rev-vdW-DF2": -3.88, "vdW-DF2": -2.31}}, "log10_of_the_desorption_rate_per_s": {"about": "Only an estimate, which takes the binding energy for the barrier. Its prefactor of 1e16 per second is assumed, and could be off by two or three powers of ten. Each 0.1 eV of error in the energy is about another, and r²SCAN+rVV10 mostly binds too strongly, so the true rate is probably higher, and may lie outside the range. A reaction may come first.", "150 °C": {"r²SCAN+rVV10": 1, "range_over_the_functionals": [1, 7]}, "300 °C": {"r²SCAN+rVV10": 5, "range_over_the_functionals": [5, 10]}}, "in_r²SCAN+rVV10": {"geometry": {"about": "A bond here is a distance within 0.4 Å of the sum of two covalent radii, or 0.3 Å with H, and a partial one within about 0.7 Å.", "binding": "Its H is near enough to the surface's Pd for a long or partial bond.", "bonds_to_the_surface": {"adsorbate H (which had bonds to 1 C) to surface Pd": {"ang": [2.14], "bond_index_ICOBI": [0.04]}}, "height_of_its_lowest_C_over_the_outermost_Pd_ang": 2.89, "its_most_changed_bonds_free_and_adsorbed_ang": {"C–H": [[1.093, 1.114], [1.091, 1.109], [1.093, 1.11], [1.093, 1.109]]}, "largest_move_in_the_slab_but_for_H_ang": {"Pd": 0.02}, "shortest_distance_to_its_periodic_images_ang": 6.09}, "parts_of_the_energy_eV": {"straining_the_slab": 0.0, "straining_the_adsorbate": 0.11, "between_its_periodic_images_without_the_slab": -0.01, "joining_the_two_in_those_shapes": -1.35}, "rVV10's_term_within_the_whole_eV": -0.8, "bader_charges_e": {"net_on_the_adsorbate's_atoms": 0.06, "at_its_closest_bonds_before_and_after": {"adsorbate H (which had bonds to 1 C)": [-0.02, -0.02], "surface Pd": [-0.03, 0.01]}}, "dipole_of_the_free_adsorbate_debye": 1.26, "work_function_clean_and_covered_eV": [5.32, 4.76], "d_band_centre_of_the_clean_site_from_the_fermi_level_eV": {"Pd": -1.82}, "structure": {"about": "In Å, from the slab's nearest atom, with z along the outward normal.", "cell_ang": [[13.755, 0.0, 0.0], [-6.877, 11.912, 0.0], [0.0, 0.0, 31.0]], "adsorbate": ["Si -1.74 2.13 5.26", "H -3.19 2.43 5.13", "H -1.35 2.32 6.68", "C -1.59 -1.77 4.08", "C -1.45 -0.29 3.74", "C -2.69 0.18 2.98", "C -0.20 -0.08 2.88", "N -1.34 0.49 4.97", "H -1.67 -2.37 3.17", "H -0.72 -2.12 4.64", "H -2.48 -1.94 4.69", "H -2.60 1.22 2.65", "H -2.83 -0.47 2.09", "H -3.59 0.07 3.58", "H -0.24 -0.75 1.99", "H 0.71 -0.35 3.42", "H -0.12 0.96 2.55", "H -0.80 0.03 5.68", "C -2.61 4.59 2.97", "C -1.33 4.57 3.81", "C -1.55 5.39 5.09", "C -0.18 5.18 3.02", "N -0.96 3.17 4.12", "H -2.44 3.99 2.05", "H -3.45 4.13 3.49", "H -2.88 5.61 2.70", "H -2.38 4.98 5.67", "H -0.66 5.38 5.71", "H -1.80 6.43 4.84", "H 0.03 4.55 2.13", "H 0.74 5.23 3.61", "H -0.43 6.19 2.68", "H 0.03 3.01 4.00"], "nearest_atoms_of_the_slab": ["Pd 0.00 0.00 0.00", "Pd -2.78 0.00 -0.01", "Pd 0.00 4.77 -0.01", "Pd -2.77 4.77 0.00", "Pd -1.38 2.39 -0.02", "Pd -1.39 -2.40 -0.01", "Pd -1.39 7.16 -0.02", "Pd 1.37 -2.39 -0.01", "Pd -4.15 2.39 -0.02", "Pd -4.14 -2.38 -0.01", "Pd 1.38 2.39 -0.01", "Pd -4.14 7.15 -0.01", "Pd 1.37 7.16 -0.01", "Pd -5.53 0.00 -0.01", "Pd 2.75 4.77 -0.01", "Pd 2.75 0.00 -0.01", "Pd -5.53 4.77 -0.01"]}}, "as_the_other_functionals_relaxed_it": {"rev-vdW-DF2": {"lattice_longer_by_percent": 0.6, "distance_from_its_H_to_Pd_ang": 2.14}, "vdW-DF2": {"lattice_longer_by_percent": 5.1, "binding": "No atom of it is within bonding distance of the surface, and it has no ordinary hydrogen bond.", "distance_from_its_H_to_Pd_ang": 2.44}}, "orbital_levels_from_the_vacuum_eV": {"about": "An empty level within 1.2 eV of the vacuum is left out.", "r²SCAN+rVV10": {"free_adsorbate": {"highest_filled": -5.37}}}, "runs_below": "They are those on the slab with its adsorbate, and any that ran out of memory. The references' had like inputs, and are left out with their warnings. The first steps were stopped after six on purpose, which the DFT code can call a failure.", "run_times": ["relaxations with a learned potential, and not DFT (133 atoms): 54 s on one shared H100.", "search for poses with the learned potential PET-MAD-S 1.6.0 and D3 (133 atoms): 1,998 s on 16 vCPUs (AMD EPYC).", "run in the DFT code that needed more memory, 20 runs: 145 to 708 s each on 8 vCPUs (AMD EPYC, Intel Xeon).", "r²SCAN+rVV10 first steps from several poses in the DFT code, 5 runs (133 atoms): 1,029 to 2,324 s each on 16 vCPUs (AMD EPYC, Intel Xeon).", "r²SCAN+rVV10 relaxation, 15 runs (133 atoms): 168 to 5,105 s each on 16 vCPUs (AMD EPYC, Intel Xeon).", "r²SCAN+rVV10 single point, 3 runs (133 atoms): 308 to 733 s each on 32 vCPUs (AMD EPYC).", "rev-vdW-DF2 relaxation, 2 runs (133 atoms): 537 to 2,991 s each on 8 vCPUs (AMD EPYC, Intel Xeon).", "rev-vdW-DF2 single point, 2 runs (133 atoms): 135 to 153 s each on 32 vCPUs (Intel Xeon).", "vdW-DF2 relaxation, 2 runs (133 atoms): 566 to 645 s each on 16 vCPUs (AMD EPYC, Intel Xeon).", "vdW-DF2 single point, 2 runs (133 atoms): 377 to 896 s each on 32 vCPUs (Intel Xeon)."]}